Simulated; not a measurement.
{"formula": "Ba11Cd8Bi14", "space_group": "C2/m", "property": "relaxed structure and formation energy", "method": {"name": "r²SCAN+rVV10", "program": "dft"}, "notes": ["A learned potential took the relaxation's first steps, and DFT finished it. No distortion of lower symmetry was looked for, except any that an order of spins or orbitals brings, so the crystal may be unstable against one.", "The values with spin–orbit coupling rest on a further run, with no atom moved. All the others leave it out.", "The hull is built from a list of measured and predicted phases of these elements, in the same method. Most of those were relaxed by a learned potential and then loosely by DFT, which in a few left the potential's cell as it was.", "Without spin–orbit coupling, which lowers free atoms of Tl, Pb, Bi and Po, the cohesive energy is too high.", "The states at the Fermi level are averaged over about 0.1 eV.", "A label such as Ba1 counts that element's sites, in the structure's order.", "The formation energy is relative to bcc Ba, hcp Cd and rhombohedral Bi."], "values": {"formation_energy_eV_per_atom": -0.831, "energy_above_hull_meV_per_atom": 1, "cohesive_energy_eV_per_atom": 2.98, "band_gap_eV": 0.0, "states_at_fermi_level_per_eV_per_atom": 0.12, "unenhanced_sommerfeld_coefficient_mJ_per_K2_per_mol_of_atoms": 0.27, "density_g_per_cm3": 7.45, "volume_Å3_per_atom": 36.02, "magnetic_order": "none", "formation_energy_with_spin_orbit_eV_per_atom": -0.824, "band_gap_with_spin_orbit_eV": 0.0, "states_at_fermi_level_with_spin_orbit_per_eV_per_atom": 0.08, "dimensions_of_bonding": 3, "is_polar": false, "nearest_neighbours_Å": {"Cd–Bi": 2.87, "Bi–Bi": 3.15, "Ba–Bi": 3.45}, "neighbours": {"Ba1": "6 Bi (2 at 3.56 and 4 at 3.64 Å) and 4 Cd at 4.02 Å", "Ba2": "6 Bi at 3.50 to 3.73 Å and 3 Cd (1 at 3.88 and 2 at 4.03 Å)", "Ba3": "6 Bi (2 at 3.59, 2 at 3.66 and 2 at 3.85 Å), 6 Cd at 3.61 to 4.20 Å and 1 Ba at 4.19 Å [1 more Bi at 4.31 Å]", "Ba4": "7 Bi at 3.50 to 3.88 Å and 1 Ba at 4.19 Å [1 more Bi at 4.29 Å]", "Ba5": "7 Bi at 3.45 to 3.90 Å and 4 Cd (2 at 3.54 and 2 at 3.86 Å)", "Ba6": "7 Bi at 3.66 to 3.84 Å and 5 Cd (2 at 3.97, 2 at 4.03 and 1 at 4.05 Å)", "Cd1 and Cd4": "4 Bi at 2.95 to 3.10 Å, 2 Cd at 3.73 Å and 5 Ba at 3.80 to 4.05 Å", "Cd2": "4 Bi (2 at 2.87, 1 at 2.90 and 1 at 3.18 Å) and 5 Ba (2 at 3.54, 1 at 3.88 and 2 at 4.03 Å)", "Cd3": "4 Bi (2 at 2.98, 1 at 3.10 and 1 at 3.14 Å), 5 Ba (2 at 3.61, 2 at 4.03 and 1 at 4.20 Å) and 2 Cd at 3.99 Å", "Bi1": "3 Cd (2 at 2.98 and 1 at 3.03 Å) and 4 Ba (1 at 3.56, 2 at 3.66 and 1 at 3.73 Å)", "Bi2": "2 Cd at 2.90 and 2.95 Å (121° apart), 1 Bi at 3.43 Å and 6 Ba (2 at 3.50, 2 at 3.67 and 2 at 3.84 Å)", "Bi3": "2 Bi at 3.15 Å, 1 Cd at 3.18 Å and 5 Ba (1 at 3.64, 2 at 3.68 and 2 at 3.82 Å) [1 more Ba at 4.29 Å]", "Bi4 and Bi5": "3 Cd at 2.98 to 3.14 Å and 5 Ba at 3.45 to 3.88 Å [more Ba from 4.31 Å]", "Bi6": "2 Cd at 2.87 Å (117° apart) and 5 Ba (3 at 3.50, 1 at 3.74 and 1 at 3.90 Å)", "Bi7": "2 Cd at 3.03 and 3.10 Å (116° apart) and 6 Ba (2 at 3.58, 2 at 3.59 and 2 at 3.64 Å)"}, "lowest_mixture_of_other_formulas": [{"formula": "Ba3Cd2Bi4", "space_group": "C2/m", "share_of_atoms": 0.843, "formation_energy_eV_per_atom": -0.838, "structure_is_by_analogy": true}, {"formula": "Ba2CdBi2", "space_group": "Cmc2_1", "share_of_atoms": 0.124, "formation_energy_eV_per_atom": -0.953, "structure_is_by_analogy": true}, {"formula": "BaCd11", "space_group": "I4_1/amd", "share_of_atoms": 0.033, "formation_energy_eV_per_atom": -0.208, "structure_is_from": "the Materials Project"}], "energy_above_that_mixture_meV_per_atom": 1}, "structure": {"cell": {"a": 28.636, "b": 4.907, "c": 16.921, "beta": 91.47}, "sites": [["Ba", "2a", 0, 0, 0], ["Ba", "4i", 0.1181, 0, 0.163], ["Ba", "4i", 0.1553, 0, 0.9027], ["Ba", "4i", 0.2431, 0, 0.7082], ["Ba", "4i", 0.3543, 0, 0.4615], ["Ba", "4i", 0.4897, 0, 0.632], ["Cd", "4i", 0.0942, 0, 0.6895], ["Cd", "4i", 0.1214, 0, 0.3924], ["Cd", "4i", 0.2988, 0, 0.9594], ["Cd", "4i", 0.4406, 0, 0.1568], ["Bi", "4i", 0.0084, 0, 0.7902], ["Bi", "4i", 0.0586, 0, 0.524], ["Bi", "4i", 0.2271, 0, 0.4556], ["Bi", "4i", 0.2417, 0, 0.1153], ["Bi", "4i", 0.3518, 0, 0.2574], ["Bi", "4i", 0.3648, 0, 0.692], ["Bi", "4i", 0.4065, 0, 0.986]], "relaxed_in": "r²SCAN+rVV10", "before_relaxation": {"source": "a calculated one from the Materials Project", "space_group": "C2/m", "cell": {"a": 28.962, "b": 4.96, "c": 17.124, "beta": 91.37}, "sites": [["Ba", "2a", 0, 0, 0], ["Ba", "4i", 0.1179, 0, 0.1625], ["Ba", "4i", 0.1553, 0, 0.9024], ["Ba", "4i", 0.2438, 0, 0.7074], ["Ba", "4i", 0.3547, 0, 0.4628], ["Ba", "4i", 0.4901, 0, 0.633], ["Cd", "4i", 0.0946, 0, 0.6882], ["Cd", "4i", 0.1217, 0, 0.3918], ["Cd", "4i", 0.2983, 0, 0.9598], ["Cd", "4i", 0.4397, 0, 0.1573], ["Bi", "4i", 0.0097, 0, 0.7907], ["Bi", "4i", 0.0584, 0, 0.523], ["Bi", "4i", 0.2274, 0, 0.4569], ["Bi", "4i", 0.2415, 0, 0.1151], ["Bi", "4i", 0.3516, 0, 0.2589], ["Bi", "4i", 0.3654, 0, 0.6922], ["Bi", "4i", 0.4059, 0, 0.9868]]}}, "notes_on_the_results": {"notes": ["No other structure of this formula was found to lie lower.", "The relaxed crystal is itself among the listed phases, one from the Materials Project, and the Materials Project or the COD lists a sample in its space group.", "No moments survive from a start with parallel spins.", "It has no gap, as the valence and conduction bands overlap, by at least 0.22 eV.", "With spin–orbit coupling any gap is at most 0.02 eV."], "on_the_method": {"known_error": "On compounds with a large volume per atom in our tests, it missed measured formation enthalpies by 0.06 eV per atom and volumes by 1.7% on average. Its competing phases and elements may have used any of our builds. Put on one zero, their energies agreed within 0.13 meV per atom in nine of ten, but about one magnetic run in fifty ended in another state."}}, "run_times": {"relaxation_and_ground_state": ["The learned potential PET-MAD, first guess at the structure, which DFT may not use (33 atoms): 18 s on 4 vCPUs (AMD EPYC).", "r²SCAN+rVV10 single point, 3 runs (33 atoms): from 23 s (10 k-points, spin-polarised) to 62 s (40 k-points, spin-polarised, light settings) on 16 vCPUs (Intel Xeon), summing to 1.8 min.", "r²SCAN+rVV10 relaxation, 2 runs (33 atoms): 50 s (80 k-points, 2 steps) and 1.7 min (40 k-points, 11 steps) on 16 vCPUs.", "r²SCAN+rVV10 single point with band energies, 3 runs (33 atoms, 60 k-points): from 1.7 min (bands at 26 k-points) to 3.6 min (bands at 77 k-points) on 16 vCPUs (Intel Xeon), summing to 7.5 min.", "r²SCAN+rVV10 single point with density of states (33 atoms, 20 k-points, 160-point k-mesh for the density of states): 3.1 min on 16 vCPUs (Intel Xeon).", "r²SCAN+rVV10+SOC single point with density of states (33 atoms, 20 k-points, 160-point k-mesh for the density of states): 89 min on 16 vCPUs (Intel Xeon).", "r²SCAN+rVV10+SOC single point with band energies (33 atoms, 20 k-points, bands at 12 k-points): 2.2 min on 16 vCPUs (Intel Xeon).", "Together these used 28 vCPU-hours."]}}